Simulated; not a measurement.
{"formula": "Eu5Bi3", "space_group": "P6_3/mcm", "property": "Bader charges", "method": {"name": "r²SCAN+rVV10, with Bader's analysis of the density", "program": "our DFT code", "known_error": "In our tests on over 100 crystals, our DFT code's and VASP's mean charges of an element differed by 0.01 e in the median, and by about 0.3 e at most, in perchlorates, where our DFT code's match a calculation with all the electrons."}, "notes": ["Sites are numbered by element in the order of the structure's list, and are given only where an element's atoms differ by 0.05 e or more.", "A Bader charge is not an oxidation state: in a salt it's usually smaller, and in an alloy it also counts how the atoms share the space.", "Our own script averages the atoms' charges, and gives any maximum of the density on a bond between two like atoms of a non-metal or metalloid to those atoms.", "Electrons between the atoms, as in an electride, count as an atom's unless the density has a maximum there.", "The values leave out spin–orbit coupling.", "The remaining notes are on the crystal's structure and ground state.", "A real form can lie above another if it is made at high pressure or temperature. DFT can also misrank two forms, as r²SCAN puts rutile above anatase, and hcp Co above bcc.", "r²SCAN can make the volume of a compound of divalent Eu 5% too small."], "caution": "The crystal's structure or ground state is in some doubt; see the notes after the results.", "values": {"mean_charges_e": {"Eu": 1.1, "Bi": -1.84}, "charges_of_unlike_sites_e": {"Eu1": 1.16, "Eu2": 1.07}, "mean_basin_volumes_Å3": {"Eu": 26.1, "Bi": 48.4}}, "structure": {"cell": {"a": 9.502, "c": 7.059}, "sites": [["Eu", "4d", "1/3", "2/3", 0], ["Eu", "6g", 0.2528, 0, 0.25], ["Bi", "6g", 0.6117, 0, 0.25]], "relaxed_in": "r²SCAN+rVV10", "starting_structure": "a measured one from the Crystallography Open Database"}, "ground_state": {"method": "r²SCAN+rVV10", "program": "our DFT code", "energy_above_hull_meV_per_atom": 10, "magnetic_order": "ferromagnetic"}, "notes_on_the_results": {"notes": ["The remaining notes are on the crystal's structure and ground state.", "The crystal lies 10 meV per atom above another structure of this formula, one built by analogy with a form of Ca₅Bi₃, in space group Pnma.", "r²SCAN puts europium's filled 4f states too high, which often closes a gap, and then makes its magnetic order unreliable. In that functional the crystal's electrons nearly fill whole bands, so the real one may well be a semiconductor.", "Spin–orbit coupling takes the ground state's density of states at the Fermi level from 0.28 to 1.39 per eV per atom. So large a change may come from a sharp peak, and is then unreliable.", "r²SCAN+rVV10 can choose the wrong magnetic order in a metal."]}, "run_times": {"this_property": ["Our DFT code, r²SCAN+rVV10 single point with Bader charges (16 atoms, 189 k-points, spin-polarised): 93 s on 16 vCPUs (AMD EPYC)."]}}